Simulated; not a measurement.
{"material": "amorphous Si₃₅Ti₇Te₅₈ oxide", "nominal_atomic_percent": {"O": 66.67, "Si": 11.67, "Te": 19.33, "Ti": 2.33}, "how_its_cells_were_made": "The learned potential PET-MAD-S 1.6 cooled 6 melts of about 100 atoms (starting temperature 3500 to 3900 K) at 77 to 85 K/ps, with its pressure corrected to DFT's, to 45% of their starting temperature, and then to 300 K in a few ps. VASP, in r²SCAN+rVV10 without spin, then relaxed each glass's atoms and volume at 0 K. Springs kept the hot anions from pairing. So fast a quench leaves more disorder than a real glass has, and the composition may really crystallise or unmix.", "cell": "Number 2 of 6. One cell's values scatter about the glass's.", "atoms_in_the_cell": {"O": 66, "Si": 11, "Te": 19, "Ti": 3}, "structure": {"method": "A learned potential's quench, last relaxed in r²SCAN+rVV10 by our DFT code.", "cubic_cell_side_angstrom": 11.476, "positions_angstrom": {"O": [[3.47, 2.94, 1.43], [0.01, 6.67, 0.65], [9.74, 8.5, 11.27], [6.64, 4.78, 5.89], [10.43, 2.4, 3.88], [0.93, 1.52, 11.01], [7.83, 10.15, 10.46], [2.55, 1.97, 8.88], [4.57, 4.78, 3.26], [6.01, 2.56, 0.85], [5.16, 7.01, 5.1], [10.01, 4.26, 1.98], [5.25, 10.0, 9.96], [10.16, 0.94, 1.38], [2.22, 9.29, 6.09], [2.87, 2.31, 4.08], [3.04, 10.26, 1.86], [1.22, 2.73, 6.31], [10.05, 8.91, 6.02], [5.66, 6.64, 7.94], [8.76, 6.49, 5.13], [8.74, 2.49, 7.67], [1.76, 6.43, 10.23], [6.29, 2.06, 7.25], [7.16, 1.75, 9.89], [6.8, 11.06, 8.02], [4.99, 3.19, 9.25], [10.74, 6.79, 9.57], [0.69, 10.23, 0.89], [9.37, 9.21, 8.67], [5.52, 6.13, 1.0], [0.13, 11.16, 5.7], [10.94, 3.9, 10.94], [5.58, 9.6, 1.67], [0.07, 4.74, 4.04], [4.78, 0.67, 2.16], [1.13, 8.01, 8.17], [3.53, 9.06, 8.32], [4.42, 10.23, 4.0], [9.08, 8.93, 3.4], [10.56, 4.27, 6.5], [0.75, 9.15, 3.89], [2.32, 5.27, 1.03], [8.39, 3.4, 0.06], [0.9, 3.09, 2.13], [8.06, 2.17, 2.5], [6.97, 6.01, 3.18], [7.34, 8.9, 6.28], [3.07, 6.87, 6.86], [0.18, 6.83, 5.66], [2.17, 7.94, 0.99], [2.2, 6.7, 3.71], [8.28, 1.61, 5.12], [10.34, 10.98, 10.39], [2.86, 0.36, 6.19], [0.87, 5.33, 8.01], [4.19, 7.59, 10.47], [4.08, 1.18, 11.14], [11.22, 2.36, 8.72], [9.28, 11.43, 7.0], [6.74, 8.81, 3.96], [6.5, 11.28, 5.36], [7.69, 11.1, 2.32], [6.97, 7.61, 10.53], [2.73, 9.78, 10.72], [9.17, 5.82, 0.01]], "Si": [[11.09, 3.59, 2.99], [0.75, 6.63, 8.96], [9.69, 4.32, 0.39], [2.5, 8.3, 7.32], [4.57, 1.84, 1.08], [3.91, 9.07, 9.89], [1.62, 6.55, 0.38], [2.14, 9.54, 0.75], [9.39, 9.7, 10.22], [10.25, 6.97, 11.11], [4.52, 10.56, 2.42]], "Te": [[4.78, 5.85, 6.55], [4.29, 1.42, 9.27], [7.7, 1.7, 0.58], [0.99, 3.07, 9.98], [5.1, 6.52, 2.95], [7.51, 9.27, 2.15], [7.0, 3.14, 8.66], [0.84, 5.03, 6.01], [10.6, 10.15, 7.29], [3.01, 2.21, 5.93], [7.86, 4.96, 4.53], [6.82, 9.42, 8.97], [2.56, 4.06, 2.66], [10.5, 2.38, 6.91], [5.65, 6.35, 10.61], [5.66, 9.58, 5.45], [1.7, 10.61, 4.83], [9.15, 0.96, 3.51], [0.47, 7.28, 3.74]], "Ti": [[7.5, 0.71, 6.64], [11.3, 0.24, 0.28], [8.58, 8.33, 5.06]]}}, "density": {"method": "The volume that VASP's r²SCAN+rVV10 gave after the learned potential's quench.", "known_error": "It was 4% from the measured density (root mean square) in 45 oxide glasses and dense films.", "g_per_cm3": 4.32}, "thermal_conductivity": {"method": "Calculated by the harmonic theory of Allen and Feldman, in r²SCAN+rVV10 without spin, by our plane-wave PAW DFT code. That relaxed the cell's atoms again at its volume, to 0.003 eV/Å, and found its force constants by perturbation theory, at 500 eV and Γ. They were interpolated to 4×4×4 wavevectors, with the long-ranged forces of the Born charges. A mode's diffusivity sums its couplings to the others by the heat flux, and we gave that sum's delta function a Gaussian's standard deviation of 1.1 meV, which is four spacings of the lower half of the modes. The modes have Bose–Einstein statistics, and the structure is frozen at every temperature. Anharmonicity, the long free paths of sound waves, any electrons' heat and a film's interfaces are left out.", "known_error": "It usually reads low, and it failed its check on films. For about 55 bulk oxide glasses at room temperature, it gave a median 0.8 of the measured value, and 0.65 to 1.1 for eight in ten. About a quarter of those were measured as diffusivities, which we multiplied by our own heat capacities. For 19 oxide and nitride films the median was 0.8 too, but that range was 0.5 to 1.6, and it predicted the changes between one laboratory's films no better than assuming none. In–Zn and In–Ga–Zn oxides read 0.45 to 0.75, and no oxide of Hf or Zr could be checked. Other temperatures are nearly unchecked, and the cold values can be much lower still, as Si₃N₄'s was at 100 K.", "at_300_k_w_per_m_k": 0.558, "along_x_y_and_z_at_300_k_w_per_m_k": [0.502, 0.523, 0.649], "by_temperature_w_per_m_k": {"100 K": 0.327, "150 K": 0.42, "200 K": 0.482, "250 K": 0.525, "300 K": 0.558, "400 K": 0.601, "500 K": 0.627, "600 K": 0.644}}, "dielectric_response": {"method": "Perturbation theory in r²SCAN+rVV10 by our DFT code, on a shifted 2×2×2 mesh, with the ions' part from the harmonic modes at Γ. One soft mode can dominate that part in a cell.", "known_error": "These weren't themselves checked against measurements. In 356 oxide cells both constants were a median 2% above those of a method in VASP, whose static constant erred by about 25% against measured oxides. That one was 1.6 to 1.8 times too high for five of nine films with much La or Zr, and only 0.4 to 0.6 of the four highest measured constants, those of Nb₂O₅, SrTa₂O₆, LaLuO₃ and a bismuth borate.", "electronic_dielectric_constant": 3.66, "static_dielectric_constant": 16.2, "mean_born_charges_e": {"O": -2.02, "Si": 3.62, "Te": 4.22, "Ti": 4.51}}, "run_times": ["r²SCAN+rVV10 relaxation, perturbation theory with a field and Allen–Feldman sums in our DFT code (99 atoms): 730 s on 16 vCPUs (AMD EPYC)."]}